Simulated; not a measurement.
{"material": "amorphous SiO₂/largely crystalline HfO₂ with an oxide layer of 75% Ho and 25% Ge", "family": "dipole layers between amorphous silica and largely crystalline hafnia", "design": {"dopant": "Ho", "codopant": "Ge", "share": 25}, "added_cations_1e14_per_cm2": {"Ge": 1.81, "Ho": 5.44}, "method": "Learned potentials made this structure. NEP89 quenched the two films, and PET-MAD relaxed them, and then, with every mass set to 25 u, melted the middle of the stack at 5000 K, held it at 3200 K for 4.5 ps, cooled it to 1400 K in 9 ps and then to 100 K, and relaxed it. r²SCAN in our DFT code at 500 eV (PAW, Γ point, dipole correction) then relaxed it for up to 12 steps, towards 0.12 eV/Å. Atoms tagged 0 stayed where the potentials put them, and those tagged 2 moved as one body. The undoped stacks' and crystalline oxides' values were calculated beforehand in our DFT code, with the same PAW files. A threshold shift is the vacuum step of a blank, which is the same stack with a layer of HfO₂, less this stack's. The learned potential is poor for open 4f shells, so it melted Y in place of Ho, and only the DFT relaxation tells the two apart. There Ho is trivalent, with its 4f electrons held in the core, so their levels are left out of the gap.", "check_against_measurements": "This method missed its check: for six elements, differences between mean shifts were 0.32 V off, where 0.25 was allowed and predicting no change gives 0.44. That supports a large change's direction, and not its size. The other quantities are unchecked. No measured shift was compared for Ge. No measured shift was compared for Ho.", "limits": "There is no silicon channel, gate metal or fixed charge, and the layer was put at the interface by hand. The potentials have no explicit long-range electrostatics. PET-MAD's energies favour large dipoles more than r²SCAN's do, so it probably exaggerates differences between layers. The slab's free faces can set its gap. The melt's height is fixed by an assumed volume for each oxide, which the added thickness mostly repeats.", "note": "This is one small glass. Its step scatters from glass to glass by 0.6 to 1.2 V, depending on the layer, so only the mean of many is a prediction. A state's shares are as our DFT code divides it among the atoms, and another division would give other shares.", "caution": "Some of these results are doubtful; see the notes after them.", "zero_of_the_shifts": "The blank only adds HfO₂ to HfO₂, which should shift nothing, yet its vacuum step lies 0.26 ± 0.05 V from that of the stack with no layer, for an unknown cause. So the zero of these shifts is unsure by about that much, and those from the blank were mostly more negative than the measured ones.", "threshold_shift_of_all_cells_V": {"mean": -0.332, "standard_error": 0.077, "cells": 127, "mean_from_the_stack_with_no_layer": -0.067}, "r2SCAN": {"vacuum_step_hafnia_less_silica_eV": -1.37, "slab_gap_eV": 4.338, "highest_filled_state_shares": {"O": 0.96, "Si": 0.0, "Hf": 0.04, "Ho": 0.0, "Ge": 0.0}, "lowest_empty_state_shares": {"O": 0.49, "Si": 0.01, "Hf": 0.41, "Ho": 0.07, "Ge": 0.02}, "threshold_shift_V": -0.452, "largest_force_left_eV_per_angstrom": 0.977, "dopants": {"Ge": {"effective_coordination_number": 3.97, "oxygen_bond_angstrom": 1.752, "share_of_its_oxygens_on_Si": 0.38, "share_of_its_oxygens_on_Hf": 0.62}, "Ho": {"effective_coordination_number": 5.45, "oxygen_bond_angstrom": 2.266, "share_of_its_oxygens_on_Si": 0.38, "share_of_its_oxygens_on_Hf": 0.76}}, "Si_O_Si_bridges": 41, "oxygens_on_one_Si": 15, "O_O_bonds": 0}, "structure_from_the_learned_potentials": {"cell_angstrom": [10.5, 10.5, 29.0], "elements": "O O Si O O O O O O Si Si Si Si O O Si O Si O O O Si Si O O Si O O Si O O O O Si O Si Si O O Si O O O O O O O O Si O O O Si O O O O Si Si Si Si O Si Si O O O O O Si O O Hf O O Hf O Hf Hf O O O Hf Hf O O Hf O Hf O Hf O O O Hf O Hf O O O O O Hf O O O O O O O O O O O O O O O O Hf O O Hf Hf O O O Hf O O Hf Hf O O O Hf O O Hf Hf O Hf Hf Hf O Ho O O Ho Ho Ho O O Ho O Ge O O Ge O O O O O Ho", "tags": "110010010100100011101110111010101001111001101001011001010110000100111010212121212121211122222212111112212222111211112111111211222211222212212122111111111111111111111", "positions_angstrom": [[1.166, 4.106, 12.42], [4.234, 8.475, 9.822], [0.344, 5.976, 6.117], [9.718, 9.804, 5.306], [2.908, 2.228, 8.473], [4.152, 6.838, 7.804], [7.251, 0.693, 5.19], [9.678, 3.95, 10.636], [0.529, 8.757, 7.424], [6.64, 9.877, 11.354], [0.458, 9.596, 8.796], [3.5, 6.407, 6.377], [7.483, 5.838, 13.349], [6.832, 5.11, 6.667], [0.654, 3.058, 7.849], [5.507, 4.121, 6.536], [6.071, 8.435, 11.921], [0.134, 8.01, 11.171], [8.1, 5.515, 9.149], [6.113, 8.684, 7.81], [3.252, 10.32, 11.439], [4.16, 3.022, 9.167], [8.926, 5.394, 10.564], [4.323, 5.068, 5.92], [10.191, 8.544, 12.606], [2.852, 9.007, 10.532], [5.842, 5.928, 13.148], [5.189, 3.599, 8.044], [1.348, 2.011, 8.824], [5.562, 2.706, 5.664], [7.781, 4.845, 14.567], [8.28, 10.356, 7.393], [6.823, 10.12, 9.733], [6.818, 10.139, 8.076], [4.544, 0.043, 5.274], [1.0, 4.684, 13.976], [4.28, 1.11, 11.446], [5.845, 0.957, 15.039], [10.039, 9.006, 9.973], [5.759, 1.071, 5.827], [3.595, 9.379, 7.424], [7.967, 5.388, 11.862], [4.773, 1.802, 10.073], [9.48, 6.137, 7.047], [2.486, 4.296, 14.682], [8.721, 3.647, 7.397], [3.735, 7.748, 5.415], [1.98, 9.545, 9.334], [0.486, 8.895, 5.79], [1.168, 2.321, 10.42], [1.768, 7.983, 11.204], [1.92, 6.02, 6.595], [4.563, 8.34, 8.228], [9.989, 1.928, 12.417], [1.916, 9.595, 5.345], [3.785, 4.213, 10.188], [0.292, 7.362, 5.221], [5.153, 7.468, 12.934], [6.515, 2.472, 14.735], [8.717, 0.44, 5.922], [3.476, 9.358, 5.796], [0.119, 4.393, 5.638], [10.071, 3.192, 6.633], [0.209, 3.057, 11.492], [9.642, 1.796, 5.92], [0.574, 0.648, 8.42], [5.643, 0.464, 12.034], [3.732, 2.218, 12.499], [5.217, 3.429, 14.597], [8.234, 5.179, 7.534], [10.048, 6.549, 10.76], [5.866, 0.78, 7.423], [6.696, 5.908, 22.283], [8.456, 0.363, 18.014], [4.948, 7.022, 21.992], [7.623, 7.435, 17.604], [6.695, 4.535, 23.755], [4.904, 5.37, 19.268], [1.449, 3.244, 23.383], [5.01, 8.083, 14.435], [3.198, 4.536, 23.754], [1.123, 10.464, 17.711], [8.448, 8.495, 23.379], [1.405, 3.139, 16.409], [1.45, 9.75, 21.797], [3.315, 0.592, 19.975], [3.681, 2.209, 18.575], [9.016, 8.054, 18.868], [3.196, 5.908, 22.281], [3.197, 9.785, 23.755], [10.198, 0.662, 22.279], [10.197, 4.538, 23.756], [3.198, 2.094, 23.81], [6.698, 7.344, 23.808], [10.222, 1.568, 18.579], [1.449, 4.499, 21.8], [4.414, 8.338, 16.359], [8.779, 0.057, 14.522], [7.297, 2.524, 16.188], [1.571, 1.359, 15.169], [1.576, 2.616, 18.564], [8.446, 4.5, 21.801], [8.448, 3.244, 23.383], [3.294, 9.968, 15.809], [10.198, 2.096, 23.807], [3.197, 7.344, 23.806], [4.948, 1.773, 21.993], [10.198, 7.347, 23.807], [0.593, 4.921, 17.226], [6.735, 0.444, 20.229], [5.469, 6.383, 17.469], [8.446, 9.749, 21.795], [9.006, 2.988, 19.189], [10.214, 0.151, 20.082], [3.456, 2.517, 16.593], [6.462, 9.018, 16.621], [8.447, 7.024, 21.992], [3.218, 5.966, 20.167], [10.135, 2.261, 16.756], [6.801, 0.505, 16.84], [5.22, 0.777, 18.025], [7.932, 7.344, 13.677], [1.532, 5.437, 19.092], [6.697, 0.659, 22.283], [10.236, 5.603, 20.111], [5.098, 3.423, 19.129], [10.197, 9.788, 23.749], [1.449, 8.495, 23.38], [4.947, 9.746, 21.798], [1.449, 1.776, 21.992], [8.318, 9.682, 19.723], [8.499, 4.781, 19.694], [4.948, 4.497, 21.798], [6.698, 2.094, 23.809], [6.698, 9.786, 23.754], [4.948, 8.492, 23.382], [3.807, 8.815, 18.444], [8.447, 1.775, 21.992], [3.197, 0.659, 22.284], [9.283, 8.604, 14.328], [1.447, 7.024, 21.991], [5.087, 9.873, 19.626], [10.196, 5.91, 22.284], [4.948, 3.243, 23.381], [3.096, 6.895, 16.069], [3.742, 1.519, 14.593], [3.806, 6.867, 12.3], [6.584, 8.58, 19.202], [3.79, 4.69, 12.188], [8.875, 4.1, 16.226], [0.858, 7.002, 16.296], [8.095, 10.302, 11.956], [0.664, 9.013, 15.319], [1.737, 9.259, 19.446], [6.714, 5.718, 20.133], [1.554, 10.323, 16.004], [8.122, 5.456, 17.822], [7.472, 2.336, 13.437], [8.612, 1.05, 13.07], [1.368, 7.277, 18.51], [9.043, 7.586, 16.154], [0.065, 3.695, 14.826], [3.193, 4.701, 17.962], [0.58, 6.189, 14.252], [4.225, 4.99, 16.041]]}, "structure_after_r2SCAN": {"cell_angstrom": [10.5, 10.5, 29.0], "elements": "O O Si O O O O O O Si Si Si Si O O Si O Si O O O Si Si O O Si O O Si O O O O Si O Si Si O O Si O O O O O O O O Si O O O Si O O O O Si Si Si Si O Si Si O O O O O Si O O Hf O O Hf O Hf Hf O O O Hf Hf O O Hf O Hf O Hf O O O Hf O Hf O O O O O Hf O O O O O O O O O O O O O O O O Hf O O Hf Hf O O O Hf O O Hf Hf O O O Hf O O Hf Hf O Hf Hf Hf O Ho O O Ho Ho Ho O O Ho O Ge O O Ge O O O O O Ho", "tags": "110010010100100011101110111010101001111001101001011001010110000100111010212121212121211122222212111112212222111211112111111211222211222212212122111111111111111111111", "positions_angstrom": [[1.405, 4.236, 12.164], [4.263, 8.479, 9.812], [0.344, 5.976, 6.117], [9.718, 9.804, 5.306], [2.944, 2.183, 8.326], [4.152, 6.838, 7.804], [7.251, 0.693, 5.19], [9.687, 3.923, 10.739], [0.529, 8.757, 7.424], [6.816, 9.89, 11.304], [0.458, 9.596, 8.796], [3.5, 6.407, 6.377], [7.638, 5.845, 13.361], [6.832, 5.11, 6.667], [0.654, 3.058, 7.849], [5.507, 4.121, 6.536], [6.412, 8.367, 11.768], [0.19, 7.949, 11.108], [8.126, 5.474, 9.161], [6.113, 8.684, 7.81], [3.292, 10.213, 11.47], [4.182, 2.914, 9.111], [8.895, 5.343, 10.598], [4.323, 5.068, 5.92], [10.36, 8.724, 12.46], [2.866, 8.94, 10.522], [6.056, 6.21, 13.572], [5.189, 3.599, 8.044], [1.402, 1.995, 8.749], [5.562, 2.706, 5.664], [7.852, 4.6, 14.426], [8.28, 10.356, 7.393], [6.934, 10.167, 9.703], [6.818, 10.139, 8.076], [4.544, 0.043, 5.274], [1.373, 4.958, 13.651], [4.33, 0.984, 11.335], [6.459, 1.299, 14.665], [10.045, 8.889, 9.9], [5.759, 1.071, 5.827], [3.595, 9.379, 7.424], [7.807, 5.373, 11.815], [4.763, 1.607, 9.92], [9.48, 6.137, 7.047], [2.9, 4.568, 14.278], [8.721, 3.647, 7.397], [3.735, 7.748, 5.415], [1.97, 9.57, 9.381], [0.486, 8.895, 5.79], [1.299, 2.372, 10.317], [1.828, 7.812, 11.092], [1.92, 6.02, 6.595], [4.563, 8.34, 8.228], [10.379, 1.881, 12.385], [1.916, 9.595, 5.345], [3.864, 4.055, 10.187], [0.292, 7.362, 5.221], [5.366, 7.588, 12.816], [7.067, 2.976, 14.392], [8.717, 0.44, 5.922], [3.476, 9.358, 5.796], [0.119, 4.393, 5.638], [10.071, 3.192, 6.633], [0.402, 3.103, 11.428], [9.642, 1.796, 5.92], [0.574, 0.648, 8.42], [5.707, 0.382, 11.971], [3.867, 2.162, 12.344], [5.554, 3.591, 14.08], [8.234, 5.179, 7.534], [9.985, 6.508, 10.884], [5.866, 0.78, 7.423], [7.362, 6.168, 21.858], [9.067, 0.538, 17.586], [5.614, 7.281, 21.567], [8.111, 7.605, 17.328], [7.361, 4.795, 23.33], [5.542, 5.5, 18.909], [2.115, 3.504, 22.958], [5.164, 8.576, 14.071], [3.864, 4.795, 23.329], [1.563, 10.578, 17.353], [9.114, 8.754, 22.954], [1.955, 3.313, 15.966], [2.116, 10.01, 21.371], [3.948, 0.874, 19.55], [4.335, 2.447, 18.078], [9.53, 8.178, 18.612], [3.862, 6.168, 21.856], [3.863, 10.045, 23.33], [10.864, 0.921, 21.854], [10.863, 4.798, 23.331], [3.864, 2.354, 23.385], [7.364, 7.604, 23.383], [10.814, 1.747, 18.145], [2.115, 4.759, 21.374], [4.921, 8.509, 16.095], [8.977, 0.201, 14.475], [7.78, 2.744, 15.916], [2.136, 1.528, 14.828], [2.182, 2.71, 18.036], [9.112, 4.759, 21.375], [9.114, 3.504, 22.958], [3.729, 10.123, 15.628], [10.864, 2.356, 23.382], [3.863, 7.604, 23.381], [5.614, 2.033, 21.568], [10.864, 7.607, 23.382], [1.244, 5.124, 16.887], [7.379, 0.705, 19.808], [6.036, 6.556, 17.104], [9.112, 10.009, 21.37], [9.639, 3.304, 18.585], [10.825, 0.407, 19.694], [4.057, 2.812, 16.106], [7.032, 9.113, 16.149], [9.113, 7.284, 21.566], [3.88, 6.219, 19.757], [10.692, 2.381, 16.304], [7.472, 0.642, 16.275], [5.828, 0.967, 17.523], [8.429, 7.181, 13.698], [2.186, 5.698, 18.702], [7.363, 0.918, 21.858], [10.903, 5.827, 19.708], [5.78, 3.563, 18.751], [10.863, 10.047, 23.324], [2.115, 8.754, 22.954], [5.613, 10.006, 21.373], [2.115, 2.036, 21.567], [8.932, 9.905, 19.306], [9.156, 5.041, 19.292], [5.614, 4.757, 21.372], [7.364, 2.354, 23.384], [7.364, 10.045, 23.329], [5.614, 8.752, 22.956], [4.374, 9.041, 18.125], [9.113, 2.035, 21.566], [3.863, 0.918, 21.858], [9.588, 8.728, 14.22], [2.113, 7.284, 21.566], [5.705, 10.194, 19.191], [10.862, 6.17, 21.858], [5.614, 3.503, 22.956], [3.647, 7.036, 15.768], [4.372, 1.49, 14.333], [4.18, 6.757, 12.128], [7.146, 8.868, 18.764], [4.104, 4.549, 12.158], [9.402, 4.166, 16.08], [1.403, 7.21, 15.945], [8.252, 10.364, 11.916], [1.065, 9.218, 14.951], [2.363, 9.496, 19.067], [7.363, 5.985, 19.711], [1.993, 10.498, 15.646], [8.678, 5.653, 17.451], [7.9, 2.542, 13.04], [8.891, 1.131, 12.932], [1.972, 7.528, 18.122], [9.644, 7.726, 15.978], [0.454, 4.012, 14.557], [3.852, 4.808, 17.659], [1.026, 6.476, 13.908], [4.766, 5.171, 15.636]]}, "notes_on_the_results": {"known_limit": "Where our DFT code holds a lanthanide's 4f shell in the core, it uses pslibrary's PAW files with an added f projector. That projector was set by agreement with VASP, so a repeat in VASP isn't wholly independent. "}, "run_times": ["melt and quench of 2 cells with the learned potential PET-MAD, 64 runs (165 atoms): 2,125 to 6,753 s each on 4 vCPUs (AMD EPYC, Intel Xeon).", "r²SCAN relaxation in our DFT code, 128 runs (165 atoms): 125 to 867 s each on 16 vCPUs (AMD EPYC, Intel Xeon).", "HSE06 single point in our DFT code, 4 runs (165 atoms): 452 to 1,089 s each on 16 vCPUs (AMD EPYC, Intel Xeon)."]}